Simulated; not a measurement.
{"formula": "BaEuAu2", "space_group": "Pmn2_1", "property": "Bader charges", "method": {"name": "r²SCAN, with Bader's analysis of the density", "program": "our DFT code", "known_error": "In our tests on over 100 crystals, our DFT code's and VASP's mean charges of an element differed by 0.01 e in the median, and by about 0.3 e at most, in perchlorates, where our DFT code's match a calculation with all the electrons."}, "notes": ["A Bader charge is not an oxidation state: in a salt it's usually smaller, and in an alloy it also counts how the atoms share the space.", "Our own script averages the atoms' charges, and gives any maximum of the density on a bond between two like atoms of a non-metal or metalloid to those atoms.", "Electrons between the atoms, as in an electride, count as an atom's unless the density has a maximum there.", "The values leave out spin–orbit coupling.", "The remaining notes are on the crystal's structure and ground state.", "r²SCAN puts Eu's filled 4f levels too high, which narrows the gap of a compound of divalent Eu or closes it, and its volume can be 5% too small.", "r²SCAN can choose the wrong magnetic order in a metal."], "caution": "The crystal's structure or ground state is in some doubt; see the notes after the results.", "values": {"mean_charges_e": {"Ba": 1.19, "Eu": 1.28, "Au": -1.24}, "mean_basin_volumes_Å3": {"Ba": 29.1, "Eu": 22.6, "Au": 34.5}}, "structure": {"cell": {"a": 4.851, "b": 8.064, "c": 6.168}, "sites": [["Ba", "2a", 0, 0.0698, 0], ["Eu", "2a", 0, 0.564, 0.2186], ["Au", "2a", 0, 0.2357, 0.5019], ["Au", "2a", 0, 0.6865, 0.7188]], "relaxed_in": "r²SCAN", "starting_structure": "a calculated one from the Open Quantum Materials Database"}, "ground_state": {"method": "r²SCAN", "program": "our DFT code", "energy_above_hull_meV_per_atom": 14, "magnetic_order": "antiferromagnetic", "kind_of_order_is_decided_in_this_method": false}, "notes_on_the_results": {"notes": ["The remaining notes are on the crystal's structure and ground state.", "The magnetic order is undecided, since the lowest states are too close to rank with confidence.", "Spin–orbit coupling takes the ground state's density of states at the Fermi level from 0.66 to 0.81 per eV per atom."]}, "run_times": {"this_property": ["Our DFT code, r²SCAN single point with Bader charges (16 atoms, 192 k-points, spin-polarised): 58 s on 16 vCPUs (AMD EPYC)."]}}